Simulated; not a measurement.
{"formula": "La2O2Te", "space_group": "I4/mmm", "property": "the band gap in LAK, TASK, mTASK or HLE17, semilocal stand-ins for a hybrid", "method": {"name": "a meta-GGA made for gaps, starting from the crystal as relaxed in r²SCAN", "program": "VASP 6.6.1", "settings": {"functional": "LAK"}, "run_in": "LAK", "in_general": "Each meta-GGA is self-consistent on the ground state's structure and magnetic order, without spin–orbit coupling. Against measured gaps, our mean signed errors for s–p semiconductors and for insulators over 4.5 eV were: TASK +0.1 and −0.5 eV, mTASK +0.4 and +0.5, LAK −0.2 and −2.4, HLE17 −0.3 and −1.7, and r²SCAN −0.6 and −2.5. All were low for oxides with empty d shells, and TASK averaged −0.7 in oxides and fluorides. VASP gives the levels, and our own scripts find the band edges. Any check in GPAW calls Libxc through a wrapper of our own for LAK and HLE17, and makes some of its PAW files afresh."}, "structure": {"cell": {"a": 4.131, "c": 13.159}, "sites": [["La", "4e", 0, 0, 0.3409], ["O", "4d", 0, 0.5, 0.25], ["Te", "2a", 0, 0, 0]], "relaxed_in": "r²SCAN", "starting_structure": "a measured one from the Crystallography Open Database"}, "values": {"band_gap_in_LAK_in_eV": 2.52, "excess_of_the_least_direct_gap_over_the_band_gap_in_LAK_in_eV": 0.15}, "notes_on_the_results": {"notes": ["Band gap in LAK, by VASP, on the structure that r²SCAN gave: 2.52 eV, indirect, from a point near k = (0.3, 0, 0) to a point near k = (0.38, 0.38, 1). The least direct gap is 2.67 eV, at Γ. Here k is in the reciprocal axes of the conventional cell.", "Band gap in r²SCAN itself, by our DFT code in the ground state: 2.46 eV, indirect, from a point near k = (0.3, 0, 0) to the zone-boundary point k = (0, 0, 1)."]}, "run_times": {"this_calculation": ["VASP, LAK ground state and band-edge search (5 atoms, 100 k-points): 3.0 min on 16 vCPUs (Intel Xeon)."]}}